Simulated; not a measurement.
{"material": "amorphous Ti₀.₇Ba₀.₃O₁.₇ on 4H-SiC", "family": "amorphous insulators on GaN and silicon carbide", "design": {"channel": "4H-SiC", "host": "Ti", "guest": "Ba", "share": 0.3, "nitrogen": 0}, "what": "one cell of amorphous Ti₀.₇Ba₀.₃O₁.₇", "formula": "Ba11Ti26O63", "method": "Quenched from the melt with the learned potential PET-MAD, which also gave the vibrations, and relaxed with its cell in r²SCAN (our DFT code). The gap with vibrations is from one snapshot, so its difference from the gap at rest is noisy. A gap is at Γ. It passes over one filled level for every 20 anions, and up to as many empty ones that are spread over fewer than ten atoms. The number of empty levels that are passed over is 3 in r²SCAN, 1 in HSE06, and in dielectric-dependent PBE0 1 at rest and 1 in the snapshot. So those four gaps may not all end on the same level. With 1 empty level passed over in each, and the same filled ones, the gaps would be 3.57, 4.77, 5.80 and 5.82 eV. Our DFT code is version 0.2.0, and VASP is version 6.6.1, in our patched build r10. PET-MAD gives forces in two ways, as the gradient of its energy and by a quicker direct prediction, which needn't agree with it. This cell was quenched with the gradient, and the glasses in the method's own check against measurements with the direct forces. The optical permittivity is from r²SCAN in VASP.", "check_against_measurements": {"summary": "Barriers for holes were compared with 18 photoemission values from three groups, mostly of simple oxides on GaN. A change of insulator within one group's values was 0.63 eV off, against 1.03 eV for predicting no change, but among the metal oxides alone it was hardly better than predicting no change. Barriers for electrons failed the same check (1.6 eV off, no better than no change), and oxynitrides, the interface's own dipole and the other properties are unchecked.", "properties": {"barrier for holes": {"bar": "missed, with an error in a change of 0.63 eV, where 0.5 was allowed and predicting no change gives 1.03", "least_change_taken_as_resolved": "0.65 eV"}}, "failed": {"barrier for electrons": "an error in a change of 1.63 eV, against a bar of 0.50 and 1.60 for predicting no change"}}, "known_limit": "Against 12 measured cases on GaN and SiC, ten of this method's conduction edges were within about 0.8 eV, as often high as low. MgO's was about 3 eV too low, and that of an oxide of Al and Ti 1.5 eV too high. So a change in the barrier for electrons between insulators was no better than predicting none.", "caveats": ["By our own rule, a cell is partly crystallised if its cations' strongest Bragg peak is over half a perfect crystal's. Glassy ones have 0.15 to 0.4 of it, and some lie between.", "The hybrid's gaps of these glasses can miss those of real films by about 2 eV either way. Silica's is 9.9 eV against a measured 8.9 (Afanas'ev and Stesmans, 2000), and MgO's barriers on GaN are 2.3 eV for holes and 0.1 for electrons, against a measured 1.2 and 2.8 (Supardan and colleagues, 2019)."], "quench_ps": 13.8, "partly_crystallised": false, "density_g_cm3": 3.726, "optical_permittivity_zz": 3.605, "gap_ev": {"r2scan": 3.652, "hse06": 4.767, "dielectric_dependent_pbe0": 5.803, "dielectric_dependent_pbe0_with_vibrations": 5.824}, "cations": {"Ba": {"anions_around": 6.818, "median_bond_angstrom": 2.789}, "Ti": {"anions_around": 4.923, "median_bond_angstrom": 1.894}}, "largest_force_left_ev_angstrom": 0.04, "structure_from_learned_potential": {"lattice_angstrom": [[11.999, 0.0, 0.0], [0.0, 11.999, 0.0], [0.0, 0.0, 11.999]], "sites_fractional": [["O", 0.4887, 0.0108, 0.8737], ["Ti", 0.2378, 0.5002, 0.3656], ["O", 0.6591, 0.9824, 0.1639], ["O", 0.0263, 0.5226, 0.87], ["Ti", 0.7824, 0.0333, 0.2273], ["Ti", 0.126, 0.3567, 0.2044], ["O", 0.697, 0.9328, 0.8837], ["Ti", 0.3499, 0.1813, 0.1446], ["O", 0.8903, 0.2965, 0.4426], ["O", 0.0772, 0.7414, 0.8278], ["Ba", 0.6454, 0.1294, 0.9873], ["O", 0.2874, 0.1884, 0.9924], ["O", 0.9774, 0.3541, 0.2039], ["O", 0.0391, 0.9891, 0.9028], ["O", 0.1577, 0.5601, 0.473], ["Ba", 0.2518, 0.7892, 0.6945], ["Ba", 0.097, 0.2736, 0.5907], ["Ti", 0.4198, 0.7074, 0.9382], ["O", 0.7125, 0.4754, 0.5464], ["Ti", 0.7171, 0.068, 0.4745], ["O", 0.5895, 0.9865, 0.4771], ["O", 0.7989, 0.0618, 0.6082], ["Ti", 0.0297, 0.6044, 0.7549], ["Ba", 0.1604, 0.5934, 0.0128], ["O", 0.441, 0.0743, 0.083], ["O", 0.8433, 0.6798, 0.2005], ["O", 0.3329, 0.6344, 0.3553], ["O", 0.8754, 0.326, 0.6628], ["O", 0.821, 0.1324, 0.126], ["Ti", 0.4643, 0.3881, 0.2874], ["Ti", 0.1302, 0.0695, 0.8072], ["O", 0.874, 0.9105, 0.1906], ["Ba", 0.7118, 0.7935, 0.0641], ["O", 0.09, 0.7777, 0.1544], ["O", 0.9369, 0.525, 0.4585], ["O", 0.7879, 0.1268, 0.8092], ["O", 0.7124, 0.1601, 0.33], ["O", 0.25, 0.9357, 0.3381], ["O", 0.133, 0.3584, 0.0421], ["Ti", 0.9767, 0.8493, 0.8699], ["Ti", 0.2951, 0.7894, 0.3927], ["Ba", 0.9904, 0.9456, 0.5125], ["Ba", 0.6951, 0.6103, 0.3532], ["O", 0.5771, 0.3457, 0.3764], ["O", 0.0105, 0.7162, 0.6073], ["O", 0.4371, 0.5143, 0.6807], ["Ti", 0.5442, 0.8563, 0.5645], ["O", 0.1174, 0.222, 0.8329], ["Ti", 0.1901, 0.8893, 0.1877], ["Ti", 0.2107, 0.303, 0.9275], ["O", 0.6451, 0.2927, 0.7411], ["O", 0.1087, 0.3828, 0.3634], ["O", 0.1315, 0.1237, 0.4425], ["O", 0.7862, 0.4145, 0.3082], ["O", 0.2064, 0.4944, 0.213], ["O", 0.2811, 0.3548, 0.6605], ["O", 0.3308, 0.6459, 0.8423], ["Ti", 0.945, 0.7811, 0.2228], ["Ba", 0.6221, 0.6074, 0.7048], ["O", 0.4097, 0.8362, 0.4783], ["O", 0.3172, 0.7899, 0.2225], ["O", 0.2885, 0.4215, 0.88], ["Ba", 0.4843, 0.9575, 0.2788], ["O", 0.4359, 0.3037, 0.161], ["O", 0.0902, 0.0043, 0.2362], ["Ti", 0.7596, 0.227, 0.6854], ["O", 0.3512, 0.3969, 0.3897], ["Ba", 0.4881, 0.3304, 0.5866], ["Ti", 0.7735, 0.9845, 0.7522], ["O", 0.4697, 0.8221, 0.7009], ["O", 0.8885, 0.8889, 0.7469], ["O", 0.1765, 0.7737, 0.4784], ["O", 0.88, 0.5604, 0.6932], ["O", 0.2681, 0.0113, 0.8335], ["Ti", 0.4237, 0.6635, 0.2165], ["O", 0.3962, 0.6322, 0.0683], ["O", 0.1861, 0.2126, 0.2044], ["Ti", 0.5578, 0.8899, 0.8176], ["O", 0.9032, 0.7947, 0.9777], ["Ti", 0.3522, 0.001, 0.9619], ["O", 0.5017, 0.5257, 0.2494], ["O", 0.8149, 0.9924, 0.3907], ["O", 0.1687, 0.5647, 0.6993], ["O", 0.622, 0.7403, 0.5307], ["O", 0.2415, 0.9755, 0.0771], ["Ti", 0.8529, 0.4617, 0.5865], ["Ti", 0.0433, 0.6653, 0.4782], ["Ti", 0.299, 0.482, 0.7338], ["Ti", 0.9391, 0.4006, 0.3509], ["O", 0.099, 0.0465, 0.6693], ["Ba", 0.018, 0.1275, 0.0708], ["O", 0.5449, 0.7428, 0.2302], ["O", 0.6915, 0.2243, 0.5319], ["O", 0.5656, 0.7421, 0.8906], ["O", 0.3507, 0.1261, 0.2888], ["O", 0.3709, 0.8482, 0.9572], ["Ti", 0.1951, 0.0882, 0.3203], ["O", 0.9752, 0.7595, 0.3738], ["Ti", 0.7259, 0.297, 0.3919], ["O", 0.6405, 0.9277, 0.6857]]}, "structure_after_r2scan": {"lattice_angstrom": [[12.03, -0.159, 0.01], [-0.159, 11.711, -0.106], [0.01, -0.106, 11.907]], "sites_fractional": [["O", 0.4809, 0.0488, 0.8578], ["Ti", 0.2269, 0.5043, 0.3536], ["O", 0.6598, 0.9869, 0.16], ["O", 0.0128, 0.5148, 0.8634], ["Ti", 0.7789, 0.041, 0.2318], ["Ti", 0.1137, 0.3577, 0.1906], ["O", 0.6756, 0.9475, 0.8991], ["Ti", 0.353, 0.197, 0.1405], ["O", 0.8822, 0.3035, 0.4431], ["O", 0.071, 0.7332, 0.8258], ["Ba", 0.6544, 0.1538, 0.9869], ["O", 0.2906, 0.1874, 0.982], ["O", 0.9639, 0.362, 0.1873], ["O", 0.0313, 0.9812, 0.8958], ["O", 0.1475, 0.5572, 0.4682], ["Ba", 0.2363, 0.7967, 0.6809], ["Ba", 0.1184, 0.3138, 0.5795], ["Ti", 0.4266, 0.7114, 0.9305], ["O", 0.7126, 0.4497, 0.541], ["Ti", 0.7176, 0.0617, 0.4871], ["O", 0.5872, 0.9808, 0.4879], ["O", 0.7988, 0.0459, 0.6219], ["Ti", 0.0293, 0.5925, 0.7458], ["Ba", 0.1543, 0.5972, 0.0032], ["O", 0.4449, 0.0899, 0.0825], ["O", 0.8319, 0.6804, 0.1913], ["O", 0.3235, 0.6367, 0.3457], ["O", 0.8893, 0.3137, 0.6626], ["O", 0.8238, 0.1462, 0.1374], ["Ti", 0.4578, 0.3883, 0.3013], ["Ti", 0.1275, 0.052, 0.7938], ["O", 0.8776, 0.9213, 0.1907], ["Ba", 0.7028, 0.7944, 0.0595], ["O", 0.1, 0.7752, 0.1589], ["O", 0.9255, 0.5272, 0.4421], ["O", 0.8109, 0.1131, 0.8222], ["O", 0.6979, 0.1563, 0.3403], ["O", 0.2652, 0.9491, 0.3369], ["O", 0.1182, 0.337, 0.0257], ["Ti", 0.9722, 0.8338, 0.8835], ["Ti", 0.2949, 0.7944, 0.3864], ["Ba", 0.0052, 0.9557, 0.4743], ["Ba", 0.7025, 0.6229, 0.3594], ["O", 0.559, 0.333, 0.3974], ["O", 0.0102, 0.7137, 0.599], ["O", 0.4582, 0.5143, 0.716], ["Ti", 0.5356, 0.8521, 0.575], ["O", 0.1267, 0.2116, 0.8055], ["Ti", 0.1994, 0.8921, 0.1864], ["Ti", 0.2075, 0.2967, 0.9136], ["O", 0.6658, 0.2752, 0.7661], ["O", 0.0948, 0.3816, 0.349], ["O", 0.1467, 0.1405, 0.445], ["O", 0.7682, 0.4069, 0.3051], ["O", 0.1957, 0.4951, 0.1976], ["O", 0.2995, 0.3539, 0.6784], ["O", 0.3169, 0.6578, 0.8461], ["Ti", 0.941, 0.7822, 0.2004], ["Ba", 0.6581, 0.611, 0.7146], ["O", 0.4046, 0.832, 0.4826], ["O", 0.3306, 0.7977, 0.2198], ["O", 0.2835, 0.4301, 0.8939], ["Ba", 0.4898, 0.975, 0.2834], ["O", 0.4371, 0.3247, 0.1583], ["O", 0.1, 0.0066, 0.2418], ["Ti", 0.7773, 0.2109, 0.6983], ["O", 0.3323, 0.4, 0.3872], ["Ba", 0.5041, 0.3172, 0.6232], ["Ti", 0.7679, 0.9685, 0.7692], ["O", 0.4485, 0.8414, 0.707], ["O", 0.8531, 0.8442, 0.7866], ["O", 0.1669, 0.7797, 0.4593], ["O", 0.8836, 0.5476, 0.6767], ["O", 0.261, 0.9975, 0.8323], ["Ti", 0.4335, 0.6679, 0.2165], ["O", 0.4182, 0.6385, 0.0648], ["O", 0.188, 0.2165, 0.1966], ["Ti", 0.5372, 0.9052, 0.8266], ["O", 0.9256, 0.7864, 0.0132], ["Ti", 0.3576, 0.0213, 0.9538], ["O", 0.5026, 0.5302, 0.2707], ["O", 0.8122, 0.9936, 0.3924], ["O", 0.1703, 0.5491, 0.6988], ["O", 0.6118, 0.731, 0.5445], ["O", 0.2474, 0.9686, 0.0673], ["Ti", 0.8553, 0.4401, 0.5719], ["Ti", 0.0359, 0.6674, 0.4646], ["Ti", 0.313, 0.4892, 0.75], ["Ti", 0.924, 0.4013, 0.3357], ["O", 0.1038, 0.9907, 0.6634], ["Ba", 0.0141, 0.1121, 0.071], ["O", 0.5546, 0.7508, 0.2371], ["O", 0.698, 0.2152, 0.5476], ["O", 0.5678, 0.7345, 0.8752], ["O", 0.3592, 0.1501, 0.2882], ["O", 0.4158, 0.8684, 0.9488], ["Ti", 0.2068, 0.1024, 0.3193], ["O", 0.9662, 0.7576, 0.3577], ["Ti", 0.7109, 0.2988, 0.4039], ["O", 0.6356, 0.919, 0.6976]]}, "run_times": ["r²SCAN and HSE06 on the channel's crystal in our DFT code (8 atoms): 8 s on 16 vCPUs (Intel Xeon).", "melt and quench of the insulator on the channel with PET-MAD, 10 runs (272 atoms): 665 to 1,252 s each on 16 vCPUs (AMD EPYC, Intel Xeon).", "r²SCAN relaxation of the stack in our DFT code, 10 runs (368 atoms): 292 to 510 s each on 16 vCPUs (Intel Xeon).", "melt, quench and vibrations of the glass with PET-MAD, on its energy's gradient, 6 runs (100 atoms): 2,060 to 2,357 s each on 4 vCPUs (Intel Xeon).", "r²SCAN relaxation of the glass in our DFT code, 6 runs (100 atoms): 282 to 665 s each on 16 vCPUs (AMD EPYC, Intel Xeon).", "levels of the glass in our DFT code, once with HSE06 and twice with dielectric-dependent PBE0, 6 runs (100 atoms): 303 to 788 s each on 16 vCPUs (AMD EPYC, Intel Xeon)."]}